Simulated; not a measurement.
{"formula": "Na2HgGeO4", "space_group": "Pmn2_1", "property": "refractive index and optical absorption", "method": {"name": "r²SCAN by independent particles, moved to HSE06's gap, without excitons, local fields, phonons or spin–orbit coupling", "program": "dft", "known_error": "In our tests on 54 crystals with direct gaps over 1.2 eV, it missed the refractive index measured below the gap by 3% on average, while Abbe numbers were about a quarter too high, and absorption near the edge was often only half the measured."}, "notes": ["If p, d or f levels of Hg form a band edge, spin–orbit coupling mixes them, which can brighten a weak or forbidden transition, though not one that parity forbids.", "The onsets share the error of HSE06's gap. In our tests on 31 oxides and halides of Zn, Cd, Ga, In, Ge, Sn or Sb, HSE06's gap was nearly always narrower than the measured one, by 0.55 eV on average.", "The remaining notes are on the crystal's structure and ground state.", "The gap in r²SCAN is typically 20 to 30% too narrow, by our tests."], "values": {"refractive_index_at_long_wavelengths": 1.82, "electronic_permittivity": 3.33, "refractive_index_at_589_nm": 1.9, "refractive_index_at_589_nm_by_polarisation": {"along a": 1.96, "along b": 1.84, "along c": 1.88}, "birefringence_at_long_wavelengths": 0.095, "birefringence_at_589_nm": 0.121, "abbe_number": 14, "onset_of_direct_absorption_at_1_per_μm_eV": 3.18, "onset_above_band_gap_eV": 0.34, "onset_of_direct_absorption_at_10_per_μm_eV": 3.62, "direct_absorption_at_589_nm_per_μm": 0, "efficiency_of_an_ideal_solar_cell_0.5_μm_thick_by_direct_absorption_percent": 2.6}, "structure": {"cell": {"a": 6.786, "b": 6.206, "c": 5.599}, "sites": [["Na", "4b", 0.246, 0.1655, 0], ["Hg", "2a", 0, 0.3463, 0.4999], ["Ge", "2a", 0, 0.6656, 0.0078], ["O", "2a", 0, 0.3974, 0.9067], ["O", "2a", 0, 0.6726, 0.3211], ["O", "4b", 0.2093, 0.8097, 0.9052]], "relaxed_in": "r²SCAN", "starting_structure": "a calculated one from the Alexandria database"}, "ground_state": {"method": "r²SCAN", "program": "dft", "energy_above_hull_meV_per_atom": 35, "magnetic_order": "none"}, "notes_on_the_results": {"notes": ["Every transition is moved up by 1.18 eV, which makes the least direct gap 2.97 eV, as in HSE06. The band gap in HSE06 is 2.84 eV, and without phonons nothing is absorbed between the two.", "The transition across r²SCAN's least direct gap, at Γ, is forbidden or nearly so: its Kane energy 2|p|²/m is under 0.01 eV. The first transition at that point whose mean Kane energy is 1 eV or more lies 0.22 eV higher.", "The polarisations' onsets lie close together: their spread, from where one reaches 1 per μm to where all do, is 0.08 eV.", "Up to 10 eV, the mean ε₂, smoothed by 0.1 eV, has peaks of 3.8 at 5.1 eV, 0.92 at 6.4 eV and 2.4 at 8.3 eV.", "Sunlight (AM1.5G) offers 2.8 mA/cm² above the band gap of 2.84 eV, of which a film 500 nm thick on a mirror, with no reflection at its front, absorbs 1.1 by direct transitions. With only the radiative loss of a perfect absorber with that gap, a film's efficiency would be 2.6%."]}, "run_times": {"this_property": ["HSE06 single point with band energies (16 atoms, 54 k-points, bands at 7 k-points): 19 s on 16 vCPUs (AMD EPYC).", "r²SCAN single point with independent-particle optics (16 atoms, 72 k-points, 36-point k-mesh for the optics, 126 bands, k·p interpolation between the k-points): 1.8 min on 4 vCPUs (Intel Xeon).", "r²SCAN single point with independent-particle optics (16 atoms, 72 k-points, 1 k-point for the optics, 24 empty bands): 52 s on 4 vCPUs (Intel Xeon).", "Together these used 16 vCPU-minutes."]}}